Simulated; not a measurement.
{"formula": "DyPdAl", "space_group": "Pnma", "property": "electric field gradients and quadrupole couplings", "method": {"name": "r²SCAN", "program": "our DFT code", "known_error": "In our tests on 74 crystals, 83 quadrupole couplings of various elements lay typically 10% from the measured ones, and within 25% four times in five, though small ones can be far off."}, "notes": ["The gradients are for atoms at rest. Vzz is the tensor's principal value of largest size. A coupling is the size of eQVzz/h, for the isotope's tabulated quadrupole moment Q (Stone, IAEA, INDC(NDS)-0833, 2021).", "The gradient at Pd is what is left of large parts that cancel. In our repeats of gradients over 0.3 × 10²¹ V/m² that passed our other checks, our DFT code's and VASP's sizes differed by over a quarter at 3 of 36 sites of Pd and 12 of 55 of Pt.", "In our tests on five metals of lanthanides with 4f in the core, each relaxed in both codes, our DFT code's and VASP's gradients at atoms other than the lanthanide and Pt differed by up to a quarter, and small ones and their asymmetries by more.", "Any hyperfine field from the 4f moments of Dy is left out.", "The remaining notes are on the crystal's structure and ground state.", "Dy is calculated as trivalent, with its 4f electrons held in the core, so their moment and levels are left out. Its PAW file is pslibrary's, regenerated with an added f projector that was set by agreement with VASP."], "caution": "Some of these results are doubtful; see the notes after them.", "values": {"sites": {"Dy": {"Vzz_1e21_V_per_m2": null}, "Pd": {"Vzz_1e21_V_per_m2": 14.8, "asymmetry": 0.36, "isotope": "105Pd", "quadrupole_coupling_size_MHz": 236, "highest_NQR_line_MHz": 69.1}, "Al": {"Vzz_1e21_V_per_m2": -1.19, "asymmetry": 0.62, "Vzz_axis": "at 60° to its shortest bond (to Pd)", "isotope": "27Al", "quadrupole_coupling_size_MHz": 4.23, "highest_NQR_line_MHz": 1.19}}}, "structure": {"cell": {"a": 6.872, "b": 4.429, "c": 7.732}, "sites": [["Dy", "4c", 0.0349, 0.25, 0.1793], ["Pd", "4c", 0.271, 0.25, 0.881], ["Al", "4c", 0.1416, 0.25, 0.5619]], "relaxed_in": "r²SCAN", "starting_structure": "a calculated one from the Materials Project"}, "ground_state": {"method": "r²SCAN", "program": "our DFT code", "energy_above_hull_meV_per_atom": 0, "magnetic_order_without_4f_moments": "none"}, "notes_on_the_results": {"notes": ["In 10²¹ V/m², Vzz comes out as +10.8 (asymmetry 0.02) at Dy. That isn't given as a value, since the 4f electrons are frozen as a round shell, which leaves out their own gradient.", "By Löwdin's projections, Al's p orbital along the axis of Vzz holds 0.88 electrons, and the two across it 0.77 each on average. These counts move charge from anions to cations, so they compare only between sites with like neighbours, and to about 0.03 electron. In our tests an imbalance of under 0.2 electron followed the gradient poorly.", "At Pd, a coarser mesh of k-points may change the gradient by up to a quarter, or by 0.04 × 10²¹ V/m² where it is small.", "The remaining notes are on the crystal's structure and ground state.", "Learned potentials relaxed some other structures of this formula and put them higher, and DFT didn't calculate them, so one may still be lower."]}, "run_times": {"this_property": ["Our DFT code, r²SCAN single point with electric field gradients, 2 runs (12 atoms): 9 s (400 k-points) and 14 s (784 k-points) on 16 vCPUs (AMD EPYC).", "Our DFT code, r²SCAN single point (12 atoms, 400 k-points): 15 s on 16 vCPUs (AMD EPYC).", "Together these used 10 vCPU-minutes."]}}